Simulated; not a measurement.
{"formula": "RbTlNbBr6", "space_group": "C2/c", "property": "relaxed structure and formation energy", "method": {"name": "r²SCAN+rVV10", "program": "our DFT code"}, "notes": ["A learned potential took the relaxation's first steps, and DFT finished it. No distortion of lower symmetry was looked for, except any that an order of spins or orbitals brings, so the crystal may be unstable against one.", "The values with spin–orbit coupling rest on a further run, with no atom moved and the spins started along c. All the others leave it out. In our tests on six compounds, our DFT code and VASP differed by 0.01 eV per atom on average in the coupling's effect on the formation energy.", "The hull is built from a list of measured and predicted phases of these elements, in the same method. Most of those were relaxed by a learned potential and then loosely by DFT, which in a few left the potential's cell as it was.", "In our tests the cohesive energies of 22 transition metals missed by 0.4 eV per atom on average, and a compound carries its elements' errors in proportion.", "Without spin–orbit coupling, which lowers free atoms of Tl, Pb, Bi and Po, the cohesive energy is too high.", "A label such as Br1 counts that element's sites, in the structure's order.", "Our list of phases has no other structure of this formula, so none was compared.", "Without a U, the gap in r²SCAN+rVV10 of a compound with moments on an open d shell can be several times too narrow.", "r²SCAN+rVV10 can choose the wrong magnetic order, or give one to a crystal that really has none."], "structure": {"cell": {"a": 7.789, "b": 13.836, "c": 12.344, "beta": 90.27}, "sites": [["Rb", "4a", 0, 0, 0], ["Tl", "4e", 0, 0.3382, 0.25], ["Nb", "4e", 0, 0.6694, 0.25], ["Br", "8f", 0.1256, 0.4625, 0.6269], ["Br", "8f", 0.1344, 0.2012, 0.6265], ["Br", "8f", 0.2227, 0.1723, 0.1322]], "relaxed_in": "r²SCAN+rVV10", "before_relaxation": {"source": "a calculated one from the Alexandria database", "space_group": "P-31c", "cell": {"a": 7.949, "c": 13.47}, "sites": [["Rb", "2b", 0, 0, 0], ["Tl", "2c", "1/3", "2/3", 0.25], ["Nb", "2d", "2/3", "1/3", 0.25], ["Br", "12i", 0.0643, 0.4019, 0.6381]]}}, "values": {"formation_energy_eV_per_atom": -1.202, "energy_above_hull_meV_per_atom": 83, "cohesive_energy_eV_per_atom": 3.3, "band_gap_eV": 0.34, "gap_is_direct": false, "least_direct_gap_eV": 0.45, "density_g_per_cm3": 4.3, "volume_Å3_per_atom": 36.95, "magnetic_order": "ferromagnetic", "kind_of_order_is_decided_in_this_method": true, "net_moment_μB_per_formula_unit": 1.0, "formation_energy_with_spin_orbit_eV_per_atom": -1.181, "band_gap_with_spin_orbit_eV": 0.33, "dimensions_of_bonding": 3, "is_polar": false, "nearest_neighbours_Å": {"Nb–Br": 2.57, "Tl–Br": 3.23, "Rb–Br": 3.36}, "neighbours": {"Rb": "6 Br (4 at 3.36 and 2 at 3.37 Å) [RbBr₆ octahedron, angles 78 to 102°]", "Tl": "6 Br (2 at 3.23, 2 at 3.27 and 2 at 3.30 Å)", "Nb": "6 Br (2 at 2.57, 2 at 2.58 and 2 at 2.60 Å) [NbBr₆ octahedron]", "Br1": "1 Nb at 2.57 Å, 1 Tl at 3.30 Å and 1 Rb at 3.36 Å", "Br2": "1 Nb at 2.58 Å, 1 Tl at 3.27 Å and 1 Rb at 3.36 Å", "Br3": "1 Nb at 2.60 Å, 1 Tl at 3.23 Å and 1 Rb at 3.37 Å"}, "lowest_mixture_of_other_formulas": [{"formula": "Rb2NbBr6", "space_group": "I4/mmm", "share_of_atoms": 0.5, "formation_energy_eV_per_atom": -1.533, "structure_is_by_analogy": true}, {"formula": "Tl2NbBr6", "space_group": "P2_1/c", "share_of_atoms": 0.5, "formation_energy_eV_per_atom": -1.038, "structure_is_from": "Alexandria"}], "energy_above_that_mixture_meV_per_atom": 83}, "notes_on_the_results": {"notes": ["The crystal's relaxation began in space group P-31c with 18 atoms in the primitive cell, and didn't keep that symmetry.", "Through its 6 Br, Tl shares edges with 3 Nb. Through its 6 Br, Nb shares edges with 3 Tl. That count leaves out Rb.", "The formation energy is relative to bcc Rb, hcp Tl, bcc Nb and solid Br₂.", "The starting structure's symmetry leaves electrons in a partly filled degenerate level, so strains that split it were tried too, and led to this state.", "The band gap is indirect, from the zone-boundary point k = (0.5, 0.5, −0.5) to Γ. Both edges of the gap belong to the majority spin. The least direct gap within one spin lies at a point near k = (0.43, 0.5, −0.5). Here k is in the reciprocal axes of the conventional cell.", "Spin–orbit coupling changes the gap by at most a third, and on average narrows the direct gaps by under a third of the least one, so the bands are taken not to be inverted by it."], "on_the_method": {"known_error": "On compounds with a large volume per atom in our tests, it missed measured formation enthalpies by 0.06 eV per atom and volumes by 1.7% on average. Its competing phases and elements may have used any of our builds. Put on one zero, their energies agreed within 0.13 meV per atom in nine of ten, but about one magnetic run in fifty ended in another state."}}, "run_times": {"relaxation_and_ground_state": ["The learned potential PET-MAD, first guess at the structure, which DFT may not use (18 atoms): 15 s on 4 vCPUs (AMD EPYC).", "Our DFT code, r²SCAN+rVV10 single point (18 atoms, 18 k-points, spin-polarised): 2.8 min on 4 vCPUs (Intel Xeon).", "Our DFT code, r²SCAN+rVV10 single point, 8 runs (spin-polarised, light settings): from 15 s to 66 s (both of those: 18 atoms, 48 k-points) on 16 vCPUs (Intel Xeon), summing to 5.0 min.", "Our DFT code, r²SCAN+rVV10 relaxation, 2 runs (18 atoms, spin-polarised): 86 s (196 k-points, 2 steps) and 3.4 min (75 k-points, 7 steps) on 16 vCPUs (Intel Xeon).", "Our DFT code, r²SCAN+rVV10 single point (18 atoms, 48 k-points, light settings): 20 s on 4 vCPUs (Intel Xeon).", "Our DFT code, r²SCAN+rVV10 single point, 16 runs (spin-polarised): from 11 s (18 atoms, 30 k-points, light settings) to 2.2 min (36 atoms, 48 k-points, light settings) on 16 vCPUs (Intel Xeon), summing to 11 min.", "Our DFT code, r²SCAN+rVV10 relaxation, 5 runs (spin-polarised): from 44 s (36 atoms, 36 k-points, 2 steps) to 3.7 min (36 atoms, 16 k-points, 8 steps) on 16 vCPUs (Intel Xeon), summing to 8.2 min.", "Our DFT code, r²SCAN+rVV10 single point with band energies, 3 runs (18 atoms, spin-polarised): from 20 s (16 k-points, bands at 15 k-points) to 58 s (60 k-points, bands at 77 k-points) on 16 vCPUs (Intel Xeon), summing to 2.2 min.", "Our DFT code, r²SCAN+rVV10+SOC single point with band energies, 2 runs (18 atoms, 16 k-points): 41 s (with a search for the band edges over many further k-points) and 50 s (bands at 15 k-points) on 16 vCPUs (Intel Xeon).", "Together these used 8.8 vCPU-hours."]}}